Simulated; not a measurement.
{"formula": "Ba2PdPaS5", "space_group": "Cmc2_1", "property": "Bader charges", "method": {"name": "r²SCAN+rVV10, with Bader's analysis of the density", "program": "our DFT code", "known_error": "In our tests on over 100 crystals, our DFT code's and VASP's mean charges of an element differed by 0.01 e in the median, and by about 0.3 e at most, in perchlorates, where our DFT code's match a calculation with all the electrons."}, "notes": ["Sites are numbered by element in the order of the structure's list, and are given only where an element's atoms differ by 0.05 e or more.", "A Bader charge is not an oxidation state: in a salt it's usually smaller, and in an alloy it also counts how the atoms share the space.", "Our own script averages the atoms' charges, and gives any maximum of the density on a bond between two like atoms of a non-metal or metalloid to those atoms.", "Electrons between the atoms, as in an electride, count as an atom's unless the density has a maximum there.", "The values leave out spin–orbit coupling.", "The remaining notes are on the crystal's structure and ground state.", "Few compounds of Pa have been made, so a missing competing phase is likelier than usual.", "r²SCAN puts the filled 5f levels of protactinium too high and the empty ones too low, which can close a gap."], "values": {"mean_charges_e": {"Ba": 1.47, "Pd": 0.12, "Pa": 2.27, "S": -1.07}, "charges_of_unlike_sites_e": {"S1": -0.76, "S2": -1.11, "S3": -1.17, "S4": -1.2, "S5": -1.09}, "mean_basin_volumes_Å3": {"Ba": 25.7, "Pd": 19.7, "Pa": 18.8, "S": 27.9}}, "structure": {"cell": {"a": 4.053, "b": 17.578, "c": 12.863}, "sites": [["Ba", "4a", 0, 0.117, 0], ["Ba", "4a", 0, 0.1179, 0.3547], ["Pd", "4a", 0, 0.4438, 0.0953], ["Pa", "4a", 0, 0.1876, 0.6798], ["S", "4a", 0, 0.0381, 0.6895], ["S", "4a", 0, 0.3033, 0.0391], ["S", "4a", 0, 0.3034, 0.3201], ["S", "4a", 0, 0.336, 0.6779], ["S", "4a", 0, 0.5005, 0.9262]], "relaxed_in": "r²SCAN+rVV10", "starting_structure": "a calculated one from the Alexandria database"}, "ground_state": {"method": "r²SCAN+rVV10", "program": "our DFT code", "energy_above_hull_meV_per_atom": 72, "magnetic_order": "none"}, "run_times": {"this_property": ["Our DFT code, r²SCAN+rVV10 single point with Bader charges (18 atoms, 192 k-points): 79 s on 16 vCPUs (Intel Xeon)."]}}